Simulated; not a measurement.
{"material": "amorphous Si₀.₉Nb₀.₁O₂.₀₅ on GaN", "family": "amorphous insulators on GaN and silicon carbide", "design": {"channel": "GaN", "host": "Si", "guest": "Nb", "share": 0.1, "nitrogen": 0}, "what": "one periodic stack of amorphous Si₀.₉Nb₀.₁O₂.₀₅ and GaN(0001), with two interfaces", "formula": "Ga120Nb4H18N120O89Si35", "method": "Quenched from the melt with the learned potential PET-MAD, and partly relaxed in r²SCAN with the channel's inner planes held. The barriers use this stack's line-up, HSE06 edges for the channel, and dielectric-dependent PBE0 edges for the vibrating glass. The channel is two mirrored halves, whose backs are capped with hydrogen and face each other across a gap.", "check_against_measurements": {"summary": "Barriers for holes were compared with 18 photoemission values from three groups, mostly of simple oxides on GaN. A change of insulator within one group's values was 0.63 eV off, against 1.03 eV for predicting no change, but among the metal oxides alone it was hardly better than predicting no change. Barriers for electrons failed the same check (1.6 eV off, no better than no change), and oxynitrides, the interface's own dipole and the other properties are unchecked.", "properties": {"barrier for holes": {"bar": "missed, with an error in a change of 0.63 eV, where 0.5 was allowed and predicting no change gives 1.03", "least_change_taken_as_resolved": "0.65 eV"}}, "failed": {"barrier for electrons": "an error in a change of 1.63 eV, against a bar of 0.50 and 1.60 for predicting no change"}}, "known_limit": "Against 12 measured cases on GaN and SiC, ten of this method's conduction edges were within about 0.8 eV, as often high as low. MgO's was about 3 eV too low, and that of an oxide of Al and Ti 1.5 eV too high. So a change in the barrier for electrons between insulators was no better than predicting none.", "caveats": ["By our own rule, a cell is partly crystallised if its cations' strongest Bragg peak is over half a perfect crystal's. Glassy ones have 0.15 to 0.4 of it, and some lie between.", "The hybrid's gaps of these glasses can miss those of real films by about 2 eV either way. Silica's is 9.9 eV against a measured 8.9 (Afanas'ev and Stesmans, 2000), and MgO's barriers on GaN are 2.3 eV for holes and 0.1 for electrons, against a measured 1.2 and 2.8 (Supardan and colleagues, 2019)."], "against_photoemission": "This very pair wasn't compared. In the check's SiO₂ on GaN, the barrier for holes is within 0.1 eV of the median of 2 series of measurements (whose values span 1.2 eV). This design may miss by another amount.", "quench_ps": 13.8, "partly_crystallised": false, "strongest_bragg_peak_of_the_cations": 0.232, "barriers_ev": {"electrons": 2.971, "holes": 2.488}, "r2scan_gap_at_one_k_point_ev": 2.373, "largest_force_left_ev_angstrom": 0.107, "structure_from_learned_potential": {"lattice_angstrom": [[9.567, 5.524, 0.0], [-9.567, 5.524, 0.0], [0.0, 0.0, 46.989]], "sites_fractional": [["Ga", 0.9904, 0.4933, 0.5975], ["Ga", 0.1723, 0.8326, 0.5925], ["Ga", 0.0006, 0.0012, 0.6], ["Ga", 0.1659, 0.336, 0.5952], ["Ga", 0.3244, 0.6727, 0.597], ["Ga", 0.3338, 0.1749, 0.5975], ["Ga", 0.4979, 0.5027, 0.5949], ["Ga", 0.659, 0.838, 0.5992], ["Ga", 0.494, 0.9983, 0.5921], ["Ga", 0.66, 0.3359, 0.5999], ["Ga", 0.8354, 0.6811, 0.5972], ["Ga", 0.8327, 0.166, 0.599], ["N", 0.153, 0.6535, 0.5811], ["N", 0.3346, 0.0097, 0.5819], ["N", 0.166, 0.1688, 0.5834], ["N", 0.3303, 0.5063, 0.5828], ["N", 0.4931, 0.8322, 0.582], ["N", 0.5004, 0.3373, 0.5826], ["N", 0.6646, 0.6742, 0.5843], ["N", 0.8312, 0.9984, 0.5854], ["N", 0.666, 0.1683, 0.5855], ["N", 0.8265, 0.5045, 0.5857], ["N", 0.0086, 0.8414, 0.5829], ["N", 0.9947, 0.3295, 0.5833], ["Ga", 0.165, 0.6636, 0.5408], ["Ga", 0.3333, 0.0022, 0.5406], ["Ga", 0.1666, 0.1664, 0.5421], ["Ga", 0.3327, 0.5008, 0.5416], ["Ga", 0.4993, 0.8318, 0.541], ["Ga", 0.5002, 0.3333, 0.5418], ["Ga", 0.6665, 0.6681, 0.5423], ["Ga", 0.8335, 0.9997, 0.5431], ["Ga", 0.6683, 0.1685, 0.5423], ["Ga", 0.8323, 0.5008, 0.543], ["Ga", 0.0008, 0.8351, 0.5416], ["Ga", 0.9995, 0.333, 0.5419], ["N", 0.0, 0.5, 0.5282], ["N", 0.1667, 0.8333, 0.5282], ["N", 0.0, 0.0, 0.5282], ["N", 0.1667, 0.3333, 0.5282], ["N", 0.3333, 0.6667, 0.5282], ["N", 0.3333, 0.1667, 0.5282], ["N", 0.5, 0.5, 0.5282], ["N", 0.6667, 0.8333, 0.5282], ["N", 0.5, 0.0, 0.5282], ["N", 0.6667, 0.3333, 0.5282], ["N", 0.8333, 0.6667, 0.5282], ["N", 0.8333, 0.1667, 0.5282], ["Ga", 0.0, 0.5, 0.4866], ["Ga", 0.1667, 0.8333, 0.4866], ["Ga", 0.0, 0.0, 0.4866], ["Ga", 0.1667, 0.3333, 0.4866], ["Ga", 0.3333, 0.6667, 0.4866], ["Ga", 0.3333, 0.1667, 0.4866], ["Ga", 0.5, 0.5, 0.4866], ["Ga", 0.6667, 0.8333, 0.4866], ["Ga", 0.5, 0.0, 0.4866], ["Ga", 0.6667, 0.3333, 0.4866], ["Ga", 0.8333, 0.6667, 0.4866], ["Ga", 0.8333, 0.1667, 0.4866], ["N", 0.1667, 0.6667, 0.4729], ["N", 0.3333, 1.0, 0.4729], ["N", 0.1667, 0.1667, 0.4729], ["N", 0.3333, 0.5, 0.4729], ["N", 0.5, 0.8333, 0.4729], ["N", 0.5, 0.3333, 0.4729], ["N", 0.6667, 0.6667, 0.4729], ["N", 0.8333, 1.0, 0.4729], ["N", 0.6667, 0.1667, 0.4729], ["N", 0.8333, 0.5, 0.4729], ["N", 0.0, 0.8333, 0.4729], ["N", 1.0, 0.3333, 0.4729], ["Ga", 0.1667, 0.6667, 0.4313], ["Ga", 0.3333, 1.0, 0.4313], ["Ga", 0.1667, 0.1667, 0.4313], ["Ga", 0.3333, 0.5, 0.4313], ["Ga", 0.5, 0.8333, 0.4313], ["Ga", 0.5, 0.3333, 0.4313], ["Ga", 0.6667, 0.6667, 0.4313], ["Ga", 0.8333, 1.0, 0.4313], ["Ga", 0.6667, 0.1667, 0.4313], ["Ga", 0.8333, 0.5, 0.4313], ["Ga", 0.0, 0.8333, 0.4313], ["Ga", 1.0, 0.3333, 0.4313], ["N", 0.0, 0.5, 0.4177], ["N", 0.1667, 0.8333, 0.4177], ["N", 0.0, 0.0, 0.4177], ["N", 0.1667, 0.3333, 0.4177], ["N", 0.3333, 0.6667, 0.4177], ["N", 0.3333, 0.1667, 0.4177], ["N", 0.5, 0.5, 0.4177], ["N", 0.6667, 0.8333, 0.4177], ["N", 0.5, 0.0, 0.4177], ["N", 0.6667, 0.3333, 0.4177], ["N", 0.8333, 0.6667, 0.4177], ["N", 0.8333, 0.1667, 0.4177], ["Ga", 0.0, 0.5, 0.376], ["Ga", 0.1667, 0.8333, 0.376], ["Ga", 0.0, 0.0, 0.376], ["Ga", 0.1667, 0.3333, 0.376], ["Ga", 0.3333, 0.6667, 0.376], ["Ga", 0.3333, 0.1667, 0.376], ["Ga", 0.5, 0.5, 0.376], ["Ga", 0.6667, 0.8333, 0.376], ["Ga", 0.5, 0.0, 0.376], ["Ga", 0.6667, 0.3333, 0.376], ["Ga", 0.8333, 0.6667, 0.376], ["Ga", 0.8333, 0.1667, 0.376], ["N", 0.1667, 0.6667, 0.3624], ["N", 0.3333, 1.0, 0.3624], ["N", 0.1667, 0.1667, 0.3624], ["N", 0.3333, 0.5, 0.3624], ["N", 0.5, 0.8333, 0.3624], ["N", 0.5, 0.3333, 0.3624], ["N", 0.6667, 0.6667, 0.3624], ["N", 0.8333, 1.0, 0.3624], ["N", 0.6667, 0.1667, 0.3624], ["N", 0.8333, 0.5, 0.3624], ["N", 0.0, 0.8333, 0.3624], ["N", 1.0, 0.3333, 0.3624], ["H", 0.3333, 1.0, 0.3407], ["H", 0.1667, 0.1667, 0.3407], ["H", 0.3333, 0.5, 0.3407], ["H", 0.5, 0.8333, 0.3407], ["H", 0.6667, 0.6667, 0.3407], ["H", 0.6667, 0.1667, 0.3407], ["H", 0.8333, 0.5, 0.3407], ["H", 0.0, 0.8333, 0.3407], ["H", 1.0, 0.3333, 0.3407], ["Ga", 0.998, 0.5048, 0.997], ["Ga", 0.1728, 0.8485, 0.0018], ["Ga", 0.9857, 0.9964, 0.9985], ["Ga", 0.1621, 0.3367, 0.0001], ["Ga", 0.332, 0.6622, 0.0045], ["Ga", 0.3214, 0.1521, 0.0015], ["Ga", 0.5076, 0.5011, 0.0006], ["Ga", 0.6584, 0.8259, 0.9996], ["Ga", 0.5038, 0.0027, 0.9995], ["Ga", 0.667, 0.3364, 0.9959], ["Ga", 0.8362, 0.6829, 0.0016], ["Ga", 0.8416, 0.1643, 0.0024], ["N", 0.1673, 0.672, 0.0116], ["N", 0.3423, 0.0026, 0.016], ["N", 0.161, 0.1662, 0.0121], ["N", 0.3394, 0.4998, 0.0145], ["N", 0.4957, 0.8332, 0.0138], ["N", 0.4937, 0.3243, 0.0115], ["N", 0.6675, 0.6688, 0.0158], ["N", 0.82, 0.9895, 0.0156], ["N", 0.673, 0.1714, 0.0117], ["N", 0.8305, 0.5066, 0.0114], ["N", 0.0061, 0.8386, 0.0158], ["N", 0.9981, 0.3416, 0.0144], ["Ga", 0.1654, 0.6669, 0.055], ["Ga", 0.335, 0.0003, 0.0565], ["Ga", 0.1653, 0.1662, 0.0547], ["Ga", 0.3347, 0.4993, 0.0559], ["Ga", 0.5011, 0.8347, 0.0555], ["Ga", 0.4999, 0.3319, 0.0543], ["Ga", 0.6673, 0.6677, 0.0561], ["Ga", 0.8316, 0.9979, 0.0559], ["Ga", 0.6677, 0.1679, 0.0542], ["Ga", 0.8326, 0.5005, 0.0539], ["Ga", 0.0003, 0.8338, 0.0562], ["Ga", 0.9996, 0.335, 0.0554], ["N", 0.0, 0.5, 0.0689], ["N", 0.1667, 0.8333, 0.0689], ["N", 0.0, 0.0, 0.0689], ["N", 0.1667, 0.3333, 0.0689], ["N", 0.3333, 0.6667, 0.0689], ["N", 0.3333, 0.1667, 0.0689], ["N", 0.5, 0.5, 0.0689], ["N", 0.6667, 0.8333, 0.0689], ["N", 0.5, 0.0, 0.0689], ["N", 0.6667, 0.3333, 0.0689], ["N", 0.8333, 0.6667, 0.0689], ["N", 0.8333, 0.1667, 0.0689], ["Ga", 0.0, 0.5, 0.1105], ["Ga", 0.1667, 0.8333, 0.1105], ["Ga", 0.0, 0.0, 0.1105], ["Ga", 0.1667, 0.3333, 0.1105], ["Ga", 0.3333, 0.6667, 0.1105], ["Ga", 0.3333, 0.1667, 0.1105], ["Ga", 0.5, 0.5, 0.1105], ["Ga", 0.6667, 0.8333, 0.1105], ["Ga", 0.5, 0.0, 0.1105], ["Ga", 0.6667, 0.3333, 0.1105], ["Ga", 0.8333, 0.6667, 0.1105], ["Ga", 0.8333, 0.1667, 0.1105], ["N", 0.1667, 0.6667, 0.1242], ["N", 0.3333, 1.0, 0.1242], ["N", 0.1667, 0.1667, 0.1242], ["N", 0.3333, 0.5, 0.1242], ["N", 0.5, 0.8333, 0.1242], ["N", 0.5, 0.3333, 0.1242], ["N", 0.6667, 0.6667, 0.1242], ["N", 0.8333, 1.0, 0.1242], ["N", 0.6667, 0.1667, 0.1242], ["N", 0.8333, 0.5, 0.1242], ["N", 0.0, 0.8333, 0.1242], ["N", 1.0, 0.3333, 0.1242], ["Ga", 0.1667, 0.6667, 0.1658], ["Ga", 0.3333, 1.0, 0.1658], ["Ga", 0.1667, 0.1667, 0.1658], ["Ga", 0.3333, 0.5, 0.1658], ["Ga", 0.5, 0.8333, 0.1658], ["Ga", 0.5, 0.3333, 0.1658], ["Ga", 0.6667, 0.6667, 0.1658], ["Ga", 0.8333, 1.0, 0.1658], ["Ga", 0.6667, 0.1667, 0.1658], ["Ga", 0.8333, 0.5, 0.1658], ["Ga", 0.0, 0.8333, 0.1658], ["Ga", 1.0, 0.3333, 0.1658], ["N", 0.0, 0.5, 0.1794], ["N", 0.1667, 0.8333, 0.1794], ["N", 0.0, 0.0, 0.1794], ["N", 0.1667, 0.3333, 0.1794], ["N", 0.3333, 0.6667, 0.1794], ["N", 0.3333, 0.1667, 0.1794], ["N", 0.5, 0.5, 0.1794], ["N", 0.6667, 0.8333, 0.1794], ["N", 0.5, 0.0, 0.1794], ["N", 0.6667, 0.3333, 0.1794], ["N", 0.8333, 0.6667, 0.1794], ["N", 0.8333, 0.1667, 0.1794], ["Ga", 0.0, 0.5, 0.2211], ["Ga", 0.1667, 0.8333, 0.2211], ["Ga", 0.0, 0.0, 0.2211], ["Ga", 0.1667, 0.3333, 0.2211], ["Ga", 0.3333, 0.6667, 0.2211], ["Ga", 0.3333, 0.1667, 0.2211], ["Ga", 0.5, 0.5, 0.2211], ["Ga", 0.6667, 0.8333, 0.2211], ["Ga", 0.5, 0.0, 0.2211], ["Ga", 0.6667, 0.3333, 0.2211], ["Ga", 0.8333, 0.6667, 0.2211], ["Ga", 0.8333, 0.1667, 0.2211], ["N", 0.1667, 0.6667, 0.2347], ["N", 0.3333, 1.0, 0.2347], ["N", 0.1667, 0.1667, 0.2347], ["N", 0.3333, 0.5, 0.2347], ["N", 0.5, 0.8333, 0.2347], ["N", 0.5, 0.3333, 0.2347], ["N", 0.6667, 0.6667, 0.2347], ["N", 0.8333, 1.0, 0.2347], ["N", 0.6667, 0.1667, 0.2347], ["N", 0.8333, 0.5, 0.2347], ["N", 0.0, 0.8333, 0.2347], ["N", 1.0, 0.3333, 0.2347], ["H", 0.3333, 1.0, 0.2564], ["H", 0.1667, 0.1667, 0.2564], ["H", 0.3333, 0.5, 0.2564], ["H", 0.5, 0.8333, 0.2564], ["H", 0.6667, 0.6667, 0.2564], ["H", 0.6667, 0.1667, 0.2564], ["H", 0.8333, 0.5, 0.2564], ["H", 0.0, 0.8333, 0.2564], ["H", 1.0, 0.3333, 0.2564], ["Si", 0.1522, 0.4018, 0.9343], ["Si", 0.2458, 0.3005, 0.8619], ["O", 0.7482, 0.7437, 0.7714], ["O", 0.4911, 0.3544, 0.682], ["O", 0.2455, 0.7265, 0.818], ["O", 0.6784, 0.8492, 0.7303], ["O", 0.7254, 0.5371, 0.8062], ["O", 0.1898, 0.9106, 0.7946], ["O", 0.4768, 0.9996, 0.9613], ["O", 0.5329, 0.4734, 0.7703], ["Si", 0.6012, 0.6575, 0.944], ["Si", 0.621, 0.32, 0.9249], ["O", 0.8667, 0.5733, 0.8548], ["Si", 0.8943, 0.1296, 0.941], ["O", 0.3073, 0.2299, 0.7807], ["O", 0.9503, 0.2871, 0.737], ["Si", 0.886, 0.8595, 0.936], ["O", 0.9918, 0.2806, 0.9272], ["O", 0.4727, 0.4858, 0.6333], ["O", 0.7349, 0.4297, 0.9025], ["O", 0.0819, 0.3406, 0.688], ["Nb", 0.2702, 0.0103, 0.8759], ["O", 0.2548, 0.3462, 0.9238], ["O", 0.1281, 0.9001, 0.8503], ["O", 0.1476, 0.5521, 0.7272], ["O", 0.6301, 0.3118, 0.6383], ["O", 0.0861, 0.2484, 0.7794], ["Si", 0.9998, 0.9756, 0.7049], ["O", 0.3517, 0.3558, 0.7289], ["O", 0.9853, 0.5342, 0.9591], ["O", 0.8811, 0.8464, 0.9711], ["Si", 0.4419, 0.4419, 0.7011], ["O", 0.1439, 0.6491, 0.6689], ["O", 0.9494, 0.9182, 0.7367], ["O", 0.1692, 0.0712, 0.7034], ["O", 0.6089, 0.8798, 0.6345], ["O", 0.2867, 0.0278, 0.9164], ["Si", 0.5767, 0.0384, 0.934], ["O", 0.0784, 0.0521, 0.8115], ["O", 0.9569, 0.1405, 0.9731], ["O", 0.1843, 0.4367, 0.9678], ["Si", 0.9526, 0.7779, 0.6573], ["O", 0.4833, 0.5843, 0.9196], ["O", 0.9717, 0.4536, 0.6354], ["O", 0.3106, 0.8556, 0.8801], ["O", 0.3677, 0.6465, 0.6388], ["Si", 0.0817, 0.9111, 0.8178], ["O", 0.9277, 0.8352, 0.6862], ["O", 0.1213, 0.3215, 0.8744], ["Si", 0.4543, 0.8532, 0.8821], ["O", 0.5309, 0.7609, 0.6858], ["O", 0.188, 0.3647, 0.6354], ["O", 0.7355, 0.0947, 0.9459], ["Si", 0.2341, 0.8017, 0.6549], ["O", 0.9259, 0.4419, 0.6941], ["O", 0.9219, 0.3895, 0.8764], ["O", 0.3458, 0.4798, 0.6813], ["O", 0.3934, 0.4154, 0.8755], ["Si", 0.4207, 0.3233, 0.7569], ["Si", 0.0833, 0.6173, 0.9325], ["Nb", 0.3509, 0.0916, 0.7115], ["O", 0.5927, 0.7766, 0.9627], ["O", 0.4649, 0.2158, 0.7427], ["Nb", 0.0047, 0.1911, 0.6597], ["O", 0.468, 0.7275, 0.868], ["O", 0.9964, 0.6216, 0.9051], ["O", 0.7589, 0.8293, 0.8584], ["Si", 0.2621, 0.6354, 0.7519], ["O", 0.6711, 0.195, 0.8274], ["O", 0.3051, 0.9237, 0.7191], ["Si", 0.1273, 0.5691, 0.8087], ["O", 0.1985, 0.9885, 0.971], ["O", 0.4098, 0.6622, 0.7386], ["O", 0.8594, 0.1748, 0.6386], ["O", 0.5842, 0.5338, 0.9651], ["O", 0.6697, 0.3327, 0.9574], ["O", 0.8443, 0.0343, 0.7645], ["O", 0.8681, 0.7898, 0.6302], ["Si", 0.2979, 0.853, 0.795], ["Si", 0.0299, 0.406, 0.7127], ["O", 0.5815, 0.1627, 0.9146], ["O", 0.2993, 0.7888, 0.7642], ["Si", 0.4843, 0.7976, 0.6568], ["Si", 0.1784, 0.2103, 0.8], ["Si", 0.6433, 0.604, 0.7898], ["O", 0.2792, 0.8143, 0.6214], ["O", 0.1898, 0.5362, 0.78], ["Si", 0.4103, 0.4227, 0.9099], ["O", 0.8479, 0.2384, 0.7888], ["O", 0.8925, 0.6123, 0.6604], ["Si", 0.011, 0.3452, 0.8567], ["O", 0.5277, 0.9049, 0.9128], ["O", 0.1048, 0.4635, 0.8337], ["O", 0.0436, 0.0779, 0.6366], ["O", 0.9346, 0.0669, 0.6913], ["O", 0.9797, 0.5667, 0.8044], ["O", 0.4591, 0.121, 0.678], ["O", 0.7092, 0.9806, 0.8154], ["Si", 0.488, 0.2502, 0.6564], ["O", 0.1258, 0.8622, 0.6529], ["O", 0.5558, 0.9695, 0.8573], ["O", 0.0285, 0.869, 0.9255], ["Si", 0.8769, 0.6092, 0.8212], ["Si", 0.8777, 0.5046, 0.8845], ["Si", 0.7849, 0.1496, 0.8177], ["Si", 0.5441, 0.7156, 0.7176], ["Si", 0.5221, 0.0646, 0.8351], ["O", 0.1897, 0.7781, 0.9436], ["Si", 0.8039, 0.8831, 0.7521], ["O", 0.571, 0.6618, 0.8123], ["O", 0.3919, 0.8666, 0.6671], ["O", 0.3523, 0.1863, 0.6359], ["Si", 0.3413, 0.4865, 0.6473], ["O", 0.2199, 0.1504, 0.8726], ["O", 0.7479, 0.721, 0.926], ["Nb", 0.6202, 0.8116, 0.8394], ["O", 0.9323, 0.7735, 0.8153], ["O", 0.4848, 0.3373, 0.9204], ["O", 0.2462, 0.3091, 0.8275], ["O", 0.4461, 0.9774, 0.8066], ["Si", 0.1808, 0.92, 0.9394], ["O", 0.1752, 0.5481, 0.9213], ["O", 0.4278, 0.1139, 0.8524], ["O", 0.572, 0.5858, 0.7128], ["Si", 0.9345, 0.2027, 0.766], ["O", 0.8931, 0.0014, 0.9247], ["O", 0.9078, 0.1999, 0.841], ["Si", 0.9784, 0.5306, 0.6647]]}, "structure_after_r2scan": {"lattice_angstrom": [[9.567, 5.524, 0.0], [-9.567, 5.524, 0.0], [0.0, 0.0, 46.989]], "sites_fractional": [["Ga", 0.9902, 0.4891, 0.5972], ["Ga", 0.1714, 0.8329, 0.595], ["Ga", 0.0045, 0.0004, 0.5984], ["Ga", 0.1676, 0.3337, 0.5946], ["Ga", 0.3305, 0.6719, 0.5961], ["Ga", 0.3371, 0.1705, 0.5979], ["Ga", 0.4997, 0.4989, 0.595], ["Ga", 0.6611, 0.8363, 0.5992], ["Ga", 0.4893, 0.989, 0.5944], ["Ga", 0.6631, 0.3341, 0.5993], ["Ga", 0.8337, 0.6777, 0.5966], ["Ga", 0.835, 0.1626, 0.6005], ["N", 0.1545, 0.6545, 0.5828], ["N", 0.3327, 0.0047, 0.582], ["N", 0.1711, 0.1689, 0.583], ["N", 0.3322, 0.5041, 0.5828], ["N", 0.4986, 0.8306, 0.5812], ["N", 0.5015, 0.3341, 0.5825], ["N", 0.6639, 0.6711, 0.5841], ["N", 0.8332, 0.9967, 0.5854], ["N", 0.6654, 0.1625, 0.5868], ["N", 0.8286, 0.503, 0.585], ["N", 0.0067, 0.8376, 0.5826], ["N", 0.9956, 0.3257, 0.5833], ["Ga", 0.1648, 0.6645, 0.5416], ["Ga", 0.3331, 0.0013, 0.5411], ["Ga", 0.1677, 0.1664, 0.5419], ["Ga", 0.3332, 0.5008, 0.5415], ["Ga", 0.5003, 0.8326, 0.5408], ["Ga", 0.5001, 0.3327, 0.5418], ["Ga", 0.6663, 0.668, 0.5422], ["Ga", 0.8334, 0.9997, 0.5432], ["Ga", 0.6675, 0.1667, 0.5431], ["Ga", 0.8325, 0.5006, 0.5428], ["Ga", 0.0012, 0.8346, 0.5416], ["Ga", 0.999, 0.332, 0.542], ["N", 0.0, 0.5, 0.5282], ["N", 0.1667, 0.8333, 0.5282], ["N", 0.0, 0.0, 0.5282], ["N", 0.1667, 0.3333, 0.5282], ["N", 0.3333, 0.6667, 0.5282], ["N", 0.3333, 0.1667, 0.5282], ["N", 0.5, 0.5, 0.5282], ["N", 0.6667, 0.8333, 0.5282], ["N", 0.5, 0.0, 0.5282], ["N", 0.6667, 0.3333, 0.5282], ["N", 0.8333, 0.6667, 0.5282], ["N", 0.8333, 0.1667, 0.5282], ["Ga", 0.0, 0.5, 0.4866], ["Ga", 0.1667, 0.8333, 0.4866], ["Ga", 0.0, 0.0, 0.4866], ["Ga", 0.1667, 0.3333, 0.4866], ["Ga", 0.3333, 0.6667, 0.4866], ["Ga", 0.3333, 0.1667, 0.4866], ["Ga", 0.5, 0.5, 0.4866], ["Ga", 0.6667, 0.8333, 0.4866], ["Ga", 0.5, 0.0, 0.4866], ["Ga", 0.6667, 0.3333, 0.4866], ["Ga", 0.8333, 0.6667, 0.4866], ["Ga", 0.8333, 0.1667, 0.4866], ["N", 0.1667, 0.6667, 0.4729], ["N", 0.3333, 1.0, 0.4729], ["N", 0.1667, 0.1667, 0.4729], ["N", 0.3333, 0.5, 0.4729], ["N", 0.5, 0.8333, 0.4729], ["N", 0.5, 0.3333, 0.4729], ["N", 0.6667, 0.6667, 0.4729], ["N", 0.8333, 1.0, 0.4729], ["N", 0.6667, 0.1667, 0.4729], ["N", 0.8333, 0.5, 0.4729], ["N", 0.0, 0.8333, 0.4729], ["N", 1.0, 0.3333, 0.4729], ["Ga", 0.1667, 0.6667, 0.4313], ["Ga", 0.3333, 1.0, 0.4313], ["Ga", 0.1667, 0.1667, 0.4313], ["Ga", 0.3333, 0.5, 0.4313], ["Ga", 0.5, 0.8333, 0.4313], ["Ga", 0.5, 0.3333, 0.4313], ["Ga", 0.6667, 0.6667, 0.4313], ["Ga", 0.8333, 1.0, 0.4313], ["Ga", 0.6667, 0.1667, 0.4313], ["Ga", 0.8333, 0.5, 0.4313], ["Ga", 0.0, 0.8333, 0.4313], ["Ga", 1.0, 0.3333, 0.4313], ["N", 0.0, 0.5, 0.4177], ["N", 0.1667, 0.8333, 0.4177], ["N", 0.0, 0.0, 0.4177], ["N", 0.1667, 0.3333, 0.4177], ["N", 0.3333, 0.6667, 0.4177], ["N", 0.3333, 0.1667, 0.4177], ["N", 0.5, 0.5, 0.4177], ["N", 0.6667, 0.8333, 0.4177], ["N", 0.5, 0.0, 0.4177], ["N", 0.6667, 0.3333, 0.4177], ["N", 0.8333, 0.6667, 0.4177], ["N", 0.8333, 0.1667, 0.4177], ["Ga", 0.0, 0.5, 0.376], ["Ga", 0.1667, 0.8333, 0.376], ["Ga", 0.0, 0.0, 0.376], ["Ga", 0.1667, 0.3333, 0.376], ["Ga", 0.3333, 0.6667, 0.376], ["Ga", 0.3333, 0.1667, 0.376], ["Ga", 0.5, 0.5, 0.376], ["Ga", 0.6667, 0.8333, 0.376], ["Ga", 0.5, 0.0, 0.376], ["Ga", 0.6667, 0.3333, 0.376], ["Ga", 0.8333, 0.6667, 0.376], ["Ga", 0.8333, 0.1667, 0.376], ["N", 0.1667, 0.6667, 0.3624], ["N", 0.3333, 1.0, 0.3624], ["N", 0.1667, 0.1667, 0.3624], ["N", 0.3333, 0.5, 0.3624], ["N", 0.5, 0.8333, 0.3624], ["N", 0.5, 0.3333, 0.3624], ["N", 0.6667, 0.6667, 0.3624], ["N", 0.8333, 1.0, 0.3624], ["N", 0.6667, 0.1667, 0.3624], ["N", 0.8333, 0.5, 0.3624], ["N", 0.0, 0.8333, 0.3624], ["N", 1.0, 0.3333, 0.3624], ["H", 0.3333, 1.0, 0.3407], ["H", 0.1667, 0.1667, 0.3407], ["H", 0.3333, 0.5, 0.3407], ["H", 0.5, 0.8333, 0.3407], ["H", 0.6667, 0.6667, 0.3407], ["H", 0.6667, 0.1667, 0.3407], ["H", 0.8333, 0.5, 0.3407], ["H", 0.0, 0.8333, 0.3407], ["H", 1.0, 0.3333, 0.3407], ["Ga", 0.9998, 0.5047, 0.9965], ["Ga", 0.1731, 0.8482, 0.0012], ["Ga", 0.9864, 0.9939, 0.9984], ["Ga", 0.1636, 0.3347, 0.9998], ["Ga", 0.3345, 0.6643, 0.0042], ["Ga", 0.3261, 0.1559, 0.0029], ["Ga", 0.5054, 0.4999, 0.001], ["Ga", 0.6585, 0.8238, 0.9994], ["Ga", 0.5051, 0.0024, 0.9991], ["Ga", 0.6687, 0.3368, 0.9954], ["Ga", 0.838, 0.6835, 0.0015], ["Ga", 0.8425, 0.1624, 0.0016], ["N", 0.1685, 0.6722, 0.0114], ["N", 0.3436, 0.0028, 0.0157], ["N", 0.1627, 0.1647, 0.0123], ["N", 0.3381, 0.5001, 0.0146], ["N", 0.4978, 0.8339, 0.014], ["N", 0.4975, 0.3261, 0.0121], ["N", 0.6677, 0.667, 0.0156], ["N", 0.8208, 0.9883, 0.0154], ["N", 0.6745, 0.1715, 0.0113], ["N", 0.8329, 0.5068, 0.0109], ["N", 0.0074, 0.8388, 0.0161], ["N", 0.9995, 0.3402, 0.0137], ["Ga", 0.1655, 0.6671, 0.0547], ["Ga", 0.3351, 1.0, 0.0563], ["Ga", 0.1651, 0.166, 0.0548], ["Ga", 0.3344, 0.4994, 0.0558], ["Ga", 0.5012, 0.8347, 0.0554], ["Ga", 0.5008, 0.3325, 0.0546], ["Ga", 0.6673, 0.6677, 0.056], ["Ga", 0.8314, 0.9978, 0.0558], ["Ga", 0.6679, 0.1679, 0.0538], ["Ga", 0.8329, 0.5008, 0.0536], ["Ga", 0.0005, 0.834, 0.0562], ["Ga", 0.9996, 0.3348, 0.055], ["N", 0.0, 0.5, 0.0689], ["N", 0.1667, 0.8333, 0.0689], ["N", 0.0, 0.0, 0.0689], ["N", 0.1667, 0.3333, 0.0689], ["N", 0.3333, 0.6667, 0.0689], ["N", 0.3333, 0.1667, 0.0689], ["N", 0.5, 0.5, 0.0689], ["N", 0.6667, 0.8333, 0.0689], ["N", 0.5, 0.0, 0.0689], ["N", 0.6667, 0.3333, 0.0689], ["N", 0.8333, 0.6667, 0.0689], ["N", 0.8333, 0.1667, 0.0689], ["Ga", 0.0, 0.5, 0.1105], ["Ga", 0.1667, 0.8333, 0.1105], ["Ga", 0.0, 0.0, 0.1105], ["Ga", 0.1667, 0.3333, 0.1105], ["Ga", 0.3333, 0.6667, 0.1105], ["Ga", 0.3333, 0.1667, 0.1105], ["Ga", 0.5, 0.5, 0.1105], ["Ga", 0.6667, 0.8333, 0.1105], ["Ga", 0.5, 0.0, 0.1105], ["Ga", 0.6667, 0.3333, 0.1105], ["Ga", 0.8333, 0.6667, 0.1105], ["Ga", 0.8333, 0.1667, 0.1105], ["N", 0.1667, 0.6667, 0.1242], ["N", 0.3333, 1.0, 0.1242], ["N", 0.1667, 0.1667, 0.1242], ["N", 0.3333, 0.5, 0.1242], ["N", 0.5, 0.8333, 0.1242], ["N", 0.5, 0.3333, 0.1242], ["N", 0.6667, 0.6667, 0.1242], ["N", 0.8333, 1.0, 0.1242], ["N", 0.6667, 0.1667, 0.1242], ["N", 0.8333, 0.5, 0.1242], ["N", 0.0, 0.8333, 0.1242], ["N", 1.0, 0.3333, 0.1242], ["Ga", 0.1667, 0.6667, 0.1658], ["Ga", 0.3333, 1.0, 0.1658], ["Ga", 0.1667, 0.1667, 0.1658], ["Ga", 0.3333, 0.5, 0.1658], ["Ga", 0.5, 0.8333, 0.1658], ["Ga", 0.5, 0.3333, 0.1658], ["Ga", 0.6667, 0.6667, 0.1658], ["Ga", 0.8333, 1.0, 0.1658], ["Ga", 0.6667, 0.1667, 0.1658], ["Ga", 0.8333, 0.5, 0.1658], ["Ga", 0.0, 0.8333, 0.1658], ["Ga", 1.0, 0.3333, 0.1658], ["N", 0.0, 0.5, 0.1794], ["N", 0.1667, 0.8333, 0.1794], ["N", 0.0, 0.0, 0.1794], ["N", 0.1667, 0.3333, 0.1794], ["N", 0.3333, 0.6667, 0.1794], ["N", 0.3333, 0.1667, 0.1794], ["N", 0.5, 0.5, 0.1794], ["N", 0.6667, 0.8333, 0.1794], ["N", 0.5, 0.0, 0.1794], ["N", 0.6667, 0.3333, 0.1794], ["N", 0.8333, 0.6667, 0.1794], ["N", 0.8333, 0.1667, 0.1794], ["Ga", 0.0, 0.5, 0.2211], ["Ga", 0.1667, 0.8333, 0.2211], ["Ga", 0.0, 0.0, 0.2211], ["Ga", 0.1667, 0.3333, 0.2211], ["Ga", 0.3333, 0.6667, 0.2211], ["Ga", 0.3333, 0.1667, 0.2211], ["Ga", 0.5, 0.5, 0.2211], ["Ga", 0.6667, 0.8333, 0.2211], ["Ga", 0.5, 0.0, 0.2211], ["Ga", 0.6667, 0.3333, 0.2211], ["Ga", 0.8333, 0.6667, 0.2211], ["Ga", 0.8333, 0.1667, 0.2211], ["N", 0.1667, 0.6667, 0.2347], ["N", 0.3333, 1.0, 0.2347], ["N", 0.1667, 0.1667, 0.2347], ["N", 0.3333, 0.5, 0.2347], ["N", 0.5, 0.8333, 0.2347], ["N", 0.5, 0.3333, 0.2347], ["N", 0.6667, 0.6667, 0.2347], ["N", 0.8333, 1.0, 0.2347], ["N", 0.6667, 0.1667, 0.2347], ["N", 0.8333, 0.5, 0.2347], ["N", 0.0, 0.8333, 0.2347], ["N", 1.0, 0.3333, 0.2347], ["H", 0.3333, 1.0, 0.2564], ["H", 0.1667, 0.1667, 0.2564], ["H", 0.3333, 0.5, 0.2564], ["H", 0.5, 0.8333, 0.2564], ["H", 0.6667, 0.6667, 0.2564], ["H", 0.6667, 0.1667, 0.2564], ["H", 0.8333, 0.5, 0.2564], ["H", 0.0, 0.8333, 0.2564], ["H", 1.0, 0.3333, 0.2564], ["Si", 0.159, 0.3886, 0.9326], ["Si", 0.2594, 0.3, 0.8588], ["O", 0.766, 0.7392, 0.7704], ["O", 0.4822, 0.3272, 0.6825], ["O", 0.2489, 0.7109, 0.8161], ["O", 0.7025, 0.8319, 0.7266], ["O", 0.7337, 0.5306, 0.8051], ["O", 0.2006, 0.9026, 0.7937], ["O", 0.4819, 0.9925, 0.9608], ["O", 0.5406, 0.4752, 0.7694], ["Si", 0.5921, 0.6494, 0.9438], ["Si", 0.6276, 0.3191, 0.9238], ["O", 0.8753, 0.561, 0.853], ["Si", 0.8979, 0.1204, 0.9407], ["O", 0.3291, 0.2181, 0.7798], ["O", 0.966, 0.2842, 0.735], ["Si", 0.8812, 0.844, 0.9363], ["O", 0.9987, 0.2668, 0.9257], ["O", 0.4751, 0.4754, 0.6334], ["O", 0.7465, 0.4203, 0.9014], ["O", 0.0807, 0.3364, 0.6848], ["Nb", 0.2845, 0.0087, 0.8741], ["O", 0.2615, 0.3357, 0.9208], ["O", 0.1412, 0.8964, 0.8493], ["O", 0.1645, 0.5479, 0.7242], ["O", 0.6466, 0.3303, 0.6378], ["O", 0.1082, 0.2385, 0.7753], ["Si", 0.0569, 0.963, 0.7061], ["O", 0.355, 0.3421, 0.7293], ["O", 0.9947, 0.5272, 0.9582], ["O", 0.8775, 0.8369, 0.9715], ["Si", 0.4415, 0.4233, 0.7011], ["O", 0.1421, 0.6392, 0.6652], ["O", 0.9745, 0.8971, 0.7355], ["O", 0.224, 0.0197, 0.7088], ["O", 0.6051, 0.8734, 0.6347], ["O", 0.2785, 0.0168, 0.9149], ["Si", 0.5831, 0.0356, 0.9336], ["O", 0.0932, 0.0472, 0.8101], ["O", 0.9602, 0.1334, 0.9728], ["O", 0.193, 0.421, 0.966], ["Si", 0.9569, 0.7655, 0.6538], ["O", 0.4791, 0.5823, 0.9185], ["O", 0.9651, 0.4343, 0.6345], ["O", 0.332, 0.8603, 0.8789], ["O", 0.3692, 0.6361, 0.6398], ["Si", 0.0932, 0.9045, 0.8167], ["O", 0.9833, 0.833, 0.6843], ["O", 0.1289, 0.3104, 0.8714], ["Si", 0.4748, 0.8562, 0.8807], ["O", 0.5331, 0.7489, 0.6857], ["O", 0.1945, 0.3519, 0.6351], ["O", 0.7426, 0.0963, 0.9461], ["Si", 0.2412, 0.7889, 0.6512], ["O", 0.9326, 0.4423, 0.694], ["O", 0.9289, 0.3761, 0.8748], ["O", 0.3448, 0.461, 0.6814], ["O", 0.4027, 0.4217, 0.8728], ["Si", 0.4387, 0.3219, 0.7563], ["Si", 0.0906, 0.6062, 0.9308], ["Nb", 0.4267, 0.0941, 0.7131], ["O", 0.5889, 0.7709, 0.9628], ["O", 0.5109, 0.2399, 0.7419], ["Nb", 0.0289, 0.1806, 0.6591], ["O", 0.4853, 0.7285, 0.8671], ["O", 0.0054, 0.6099, 0.9031], ["O", 0.7751, 0.8277, 0.8564], ["Si", 0.2728, 0.6261, 0.7501], ["O", 0.6805, 0.1843, 0.8221], ["O", 0.4594, 0.9701, 0.7259], ["Si", 0.1303, 0.5549, 0.806], ["O", 0.1927, 0.9692, 0.9696], ["O", 0.4259, 0.6573, 0.739], ["O", 0.8744, 0.1548, 0.6397], ["O", 0.5652, 0.5222, 0.9647], ["O", 0.6709, 0.3348, 0.9569], ["O", 0.8677, 0.0263, 0.7593], ["O", 0.8581, 0.7789, 0.6306], ["Si", 0.3036, 0.8392, 0.7935], ["Si", 0.0389, 0.403, 0.7108], ["O", 0.5811, 0.1581, 0.9149], ["O", 0.2966, 0.7757, 0.762], ["Si", 0.4839, 0.7892, 0.6576], ["Si", 0.1966, 0.2028, 0.7974], ["Si", 0.656, 0.602, 0.7887], ["O", 0.3191, 0.8245, 0.62], ["O", 0.1956, 0.5235, 0.7776], ["Si", 0.417, 0.4237, 0.9072], ["O", 0.8699, 0.227, 0.7863], ["O", 0.8907, 0.5996, 0.6578], ["Si", 0.0149, 0.3307, 0.8544], ["O", 0.546, 0.9077, 0.9117], ["O", 0.1034, 0.4462, 0.8306], ["O", 0.0609, 0.0638, 0.6353], ["O", 0.0193, 0.0768, 0.6928], ["O", 0.9847, 0.5564, 0.8017], ["O", 0.5152, 0.1275, 0.6766], ["O", 0.7205, 0.9694, 0.8117], ["Si", 0.5064, 0.2431, 0.656], ["O", 0.1228, 0.8327, 0.6404], ["O", 0.5768, 0.9713, 0.8557], ["O", 0.0195, 0.8457, 0.9258], ["Si", 0.8859, 0.6004, 0.8196], ["Si", 0.8868, 0.4927, 0.8827], ["Si", 0.7957, 0.1375, 0.8144], ["Si", 0.5559, 0.7036, 0.7169], ["Si", 0.5343, 0.057, 0.8325], ["O", 0.1972, 0.7681, 0.9406], ["Si", 0.8277, 0.8718, 0.7489], ["O", 0.5832, 0.6586, 0.811], ["O", 0.3841, 0.8507, 0.6695], ["O", 0.37, 0.1627, 0.6358], ["Si", 0.3456, 0.4779, 0.6477], ["O", 0.2434, 0.1543, 0.8698], ["O", 0.7408, 0.7071, 0.9269], ["Nb", 0.6349, 0.8087, 0.8378], ["O", 0.9444, 0.766, 0.8148], ["O", 0.4983, 0.3443, 0.9171], ["O", 0.2601, 0.3073, 0.8244], ["O", 0.4535, 0.9584, 0.8054], ["Si", 0.1771, 0.9039, 0.9377], ["O", 0.1802, 0.5344, 0.92], ["O", 0.4422, 0.1087, 0.8497], ["O", 0.575, 0.5686, 0.711], ["Si", 0.9551, 0.1936, 0.7628], ["O", 0.8898, 0.9869, 0.9253], ["O", 0.909, 0.1839, 0.8396], ["Si", 0.9754, 0.5176, 0.6631]]}, "definitions": "The barrier for holes is the channel's valence edge less the insulator's, and that for electrons is the insulator's conduction edge less the channel's. By our own rule, the glass's valence edge passes over one filled level for every 20 anions, which in oxides usually puts it 0.2 to 0.7 eV under the highest, and with nitrogen can put it further. Its conduction edge passes over up to as many empty levels that are spread over fewer than ten atoms.", "run_times": ["r²SCAN and HSE06 on the channel's crystal (4 atoms): 11 s on 16 vCPUs (Intel Xeon).", "melt, quench and vibrations of the glass with PET-MAD, 6 runs (113 atoms): 2,603 to 3,051 s each on 4 vCPUs (AMD EPYC).", "r²SCAN relaxation of the glass in the DFT code, 6 runs (113 atoms): 96 to 999 s each on 16 vCPUs (AMD EPYC, Intel Xeon).", "levels of the glass in the DFT code, once with HSE06 and twice with dielectric-dependent PBE0, 6 runs (113 atoms): 192 to 512 s each on 16 vCPUs (AMD EPYC, Intel Xeon).", "melt and quench of the insulator on the channel with PET-MAD, 10 runs (296 atoms): 634 to 1,875 s each on 16 vCPUs (AMD EPYC, Intel Xeon).", "r²SCAN relaxation of the stack in the DFT code, 10 runs (386 atoms): 375 to 1,312 s each on 16 vCPUs (AMD EPYC, Intel Xeon)."]}